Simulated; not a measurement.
{"formula": "HfMnAl", "space_group": "Amm2", "property": "orbital make-up of the electronic states", "method": {"name": "r²SCAN, with Löwdin's projections of the states", "program": "our DFT code", "known_error": "In our tests on 61 crystals, our DFT code and VASP agreed within 0.05 eV on a centre and 1 point on a share nine times in ten, but another choice of orbitals often changes a share by 10 to 60% of itself, and typically moves a centre by 0.1 eV, or by 0.3 for an early metal's d and 0.7 for a metal's p."}, "notes": ["Our DFT code projects the states on free atoms' orbitals, made orthogonal by Löwdin's method, and our own script averages over energy, so counts and shares are approximate.", "A shell's centre is the mean energy of the middle 80% of its filled states, over all its element's atoms, and its marks are the means around their 10% and 90% points. Its count includes its share of the bonds, so a formally empty shell has one too.", "Energies are from the Fermi level, and states are counted down to −12 eV, or −17 for Hf 5d and Al 3p. A shell may have gaps between its marks, so its centre is a mean and needn't be a level. Weight in a distant band can pull a mark far out, and the centre too.", "Densities of states are of both spins, and are converged to about 5%, except beside narrow peaks and in dips. Those at the Fermi level are averaged over about 0.1 eV, so beside a steep edge they take in its tail.", "The rest of the states lies in shells that aren't named, such as most elements' outer s, or in no orbital, as between the atoms. Most metals' empty p shells aren't projected on, so their neighbours' counts and shares take in part of that weight.", "These states are calculated without spin–orbit coupling, which would split Hf 5d.", "The remaining notes are on the crystal's structure and ground state.", "r²SCAN can give a metal moments that are too large, or that the real one lacks, and can choose the wrong order.", "r²SCAN's large moments on Mn made several metals' volumes over 5% too large in our tests."], "caution": "The crystal's structure or ground state is in some doubt; see the notes after the results.", "values": {"filled_shells": {"Hf 5d": {"electrons_per_atom": 3.1, "centre_eV": -1.88, "lower_mark_eV": -4.8, "upper_mark_eV": -0.4}, "Mn 3d": {"electrons_per_atom": 5.7, "centre_eV": -2.69, "lower_mark_eV": -4.0, "upper_mark_eV": -0.8}, "Al 3p": {"electrons_per_atom": 2.5, "centre_eV": -3.22, "lower_mark_eV": -6.7, "upper_mark_eV": -0.8}}, "states_at_the_fermi_level_per_eV_per_atom": 0.61, "mean_states_per_eV_per_atom_in_ranges_from_the_fermi_level": {"−1.5 to 0 eV": 0.8, "−0.3 to 0 eV": 0.58, "0 to 0.3 eV": 0.59, "0 to 1.5 eV": 0.77}, "shares_at_the_fermi_level_percent": {"Hf 5d": 42, "Mn 3d": 35, "Al 3p": 11, "the rest": 12}, "states_at_the_fermi_level_per_eV_per_atom_of_its_element": {"Hf 5d": 0.77, "Mn 3d": 0.64, "Al 3p": 0.2}}, "structure": {"cell": {"a": 8.472, "b": 5.201, "c": 9.031}, "sites": [["Hf", "4c", 0.1809, 0, 0], ["Hf", "4c", 0.3107, 0, 0.3361], ["Mn", "2a", 0, 0, 0.4983], ["Mn", "2b", 0.5, 0, 0.8382], ["Mn", "4d", 0, 0.2369, 0.2544], ["Al", "4c", 0.2434, 0, 0.6729], ["Al", "4e", 0.5, 0.2435, 0.0827]], "relaxed_in": "r²SCAN", "starting_structure": "a calculated one from the Materials Project"}, "ground_state": {"method": "r²SCAN", "program": "our DFT code", "energy_above_hull_meV_per_atom": 1, "magnetic_order": "ferrimagnetic"}, "notes_on_the_results": {"notes": ["Within 1.5 eV of the Fermi level the density of states, per eV and atom and averaged over about 0.1 eV, is highest (0.97) at −0.90 eV. Within 1.5 eV of the Fermi level it is lowest (0.57) at +0.15 eV.", "The remaining notes are on the crystal's structure and ground state.", "In its magnetic order, a distortion strains the crystal by up to 0.8% and shifts atoms by up to 0.02 Å, which is averaged out in the structure that is given."]}, "run_times": {"this_property": ["Our DFT code, r²SCAN single point with density of states (12 atoms, 320 k-points, 1,800-point k-mesh for the density of states, spin-polarised): 4.6 min on 16 vCPUs (AMD EPYC)."]}}